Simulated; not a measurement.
{"subject": "Diffusion of Nb along the coincidence interface of Cu(111) with Ta-terminated WC-type TaN(0001)", "series": ["Solutes and the host's own atoms diffusing along the coincidence interface of Cu(111) with Ta-terminated WC-type TaN(0001), in which the moving element changes", "Diffusion of Nb along interfaces of Cu (fcc), in which the liner or cap changes"], "method": "Plane-wave PAW r²SCAN, at a cutoff of 510 eV, with no spin–orbit coupling, zero-point energy, tunnelling or entropy. The periodic cell has 147 sites and one defect, 8.8 Å from its images. Its size is fixed, as are the atoms at its second interface, 14.7 Å away through the Cu and 11.0 Å on the other side. The perfect crystal's cell has 108 sites, and meshes that are about as dense. A learned potential proposed the defect's forms and the hops between them, some of several atoms at once, from 4.5 Å into the Cu, where heights are negative, to 1.0 Å beyond the interface. The guest wasn't tried on the sites of the TaN or inside that, where it may lie lower. An optimiser of ours then relaxed on r²SCAN's forces the forms that might be lowest, and the forms and saddles of the lowest routes, aiming at 0.03 eV/Å, on 6 k-points and with a Gaussian smearing of 0.25 eV. Hops in which atoms pass from site to site in a ring round the cell were left out. Each relaxed hop was traced from end to end, in steps that move no atom by more than about 1 Å, so a short one may have no points but its ends and its top. No frequencies were calculated. Each energy is a single point on 33 k-points, with a search for lower electronic states, extrapolated from a smearing of 0.15 eV. There the program solves a few k-points and interpolates to the rest, and the search's trials take a coarser mesh. The other methods are such single points on r²SCAN's deciding structures, on 33 k-points, scaled to their own volume of Cu: PBEsol (480 eV, lengths × 0.9964) and RPBE (480 eV, lengths × 1.0269). Lengths, charges and moments are r²SCAN's. A route is a chain of hops that carries Nb on without end, at least partly along the named direction, and its migration barrier is its highest point over that defect's lowest form. A guest and its vacancy or extra atom travel together, within about half the cell's width, so routes on which they part are left out. Each activation energy counts from the lowest state in its own cell, so where the interface binds the mover it can have a higher one than the crystal and still carry more. An activation energy adds the cost of forming that defect from the lowest state of Nb in the same cell, with the host's atoms taken from or given to the perfect crystal.", "known_errors": "In random cases without a gap, a second search, twice as hard and on another potential, changed the easiest direction's value by 0.03 eV on average (2% of the mean value), and by over 0.1 eV in 4 of 32, and the other direction's by 0.02 eV on average (1% of the mean value), and by over 0.1 eV in 3 of 32. In tests, mostly of metals' grain boundaries, a new search in a cell of about twice the area changed the easiest direction's value by 0.15 eV on average (8% of the mean value), and by over 0.1 eV in 7 of 12, and the other direction's by 0.13 eV on average (6% of the mean value), and by over 0.1 eV in 3 of 11. One ordered boundary or interface at 0 K isn't a real one, which is more disordered and has many routes.", "lab_check": "This sort missed its lab check, of activation energies along wires' interfaces. Differences between liners or caps were off by 0.39 eV, or 128% of their measured size. Real liners and caps are often amorphous, and ours are crystals.", "clean_interface": {"method": "r²SCAN", "surface_cells_of_wire_and_partner": [4, 3], "angle_between_their_shortest_lattice_vectors_deg": 30.0, "wire_strain_percent": 0, "partner_principal_strains_percent": [-0.6, -0.6], "wire_thickness_A": 14.7, "partner_thickness_A": 11.0, "wire_atoms_in_a_full_layer": 12, "wire_atoms_added_at_the_interface": 0, "wires_outer_layers": [{"atoms": 12, "spacing_from_the_partners_first_layer_A": 2.31}], "pairs_across_the_interface": {"Cu-N": {"shortest_A": 3.84}, "Cu-Ta": {"shortest_A": 2.54, "within_3.62_A": {"pairs_per_nm2": 54.2, "mean_A": 2.9}}}, "work_of_separation_J_m2": 3.86, "work_of_parting_one_layer_within_the_wire_J_m2": 3.1, "found_by": "learned potentials' searches over translations and the number of the wire's atoms, with the lowest forms relaxed in r²SCAN. The orientation and termination were chosen, and the interface was kept sharp."}, "in_the_perfect_crystal": [{"defect": "Nb on a site", "searched": {"PET-MAD": {"starts": 5, "forms": 1}, "r²SCAN": {"forms": 1}}, "forms": [{"form": "A", "Nb": {"neighbours_A": {"Cu": [2.59, 2.6, 2.6, 2.6, 2.6, 2.6, 2.6, 2.6, 2.6, 2.6, 2.6, 2.6]}, "next_atom_beyond_those_A": 3.57, "Voronoi_volume_A3": 12.4, "from_the_nearest_Cu_site_A": 0.0, "Bader_charge_e": 1.1, "moment_muB": 0.0}, "over_the_lowest_form_eV": {"r²SCAN": 0.0}}], "lowest_form_over_the_lowest_state_of_Nb_here_eV": {"r²SCAN": 0.0, "PBEsol": 0.0, "RPBE": 0.0}}, {"defect": "Nb in place of Cu, with one Cu vacancy", "searched": {"PET-MAD": {"starts": 20, "forms": 6, "paths": 27}, "r²SCAN": {"forms": 9, "paths": 2, "further_tops_looked_at": 2}}, "forms": [{"form": "A", "Nb": {"neighbours_A": {"Cu": [2.55, 2.55, 2.55, 2.55, 2.59, 2.59, 2.65, 2.65, 2.65, 2.65, 2.7]}, "next_atom_beyond_those_A": 3.37, "Voronoi_volume_A3": 13.7, "from_the_nearest_Cu_site_A": 0.19, "Bader_charge_e": 1.12, "moment_muB": 0.0}, "emptiest_Cu_site_before_it_was_emptied": {"neighbours_A": {"Cu": [2.53, 2.53, 2.53, 2.53, 2.53, 2.53, 2.53, 2.53, 2.53, 2.53, 2.53, 2.53]}, "next_atom_beyond_those_A": 3.58, "Voronoi_volume_A3": 11.4}, "nearest_atom_to_that_site_now_A": 2.34, "Nb_to_that_A": 2.34, "over_the_lowest_form_eV": {"r²SCAN": 0.0}}, {"form": "B", "Nb": {"neighbours_A": {"Cu": [2.59, 2.59, 2.59, 2.59, 2.6, 2.6, 2.6, 2.6, 2.6, 2.6, 2.61, 2.61]}, "next_atom_beyond_those_A": 3.55, "Voronoi_volume_A3": 12.4, "from_the_nearest_Cu_site_A": 0.02, "Bader_charge_e": 1.1, "moment_muB": 0.0}, "emptiest_Cu_site_before_it_was_emptied": {"neighbours_A": {"Cu": [2.53, 2.53, 2.53, 2.53, 2.53, 2.53, 2.53, 2.53, 2.53, 2.53, 2.53, 2.53]}, "next_atom_beyond_those_A": 3.58, "Voronoi_volume_A3": 11.4}, "nearest_atom_to_that_site_now_A": 2.45, "Nb_to_that_A": 4.36, "over_the_lowest_form_eV": {"r²SCAN": 0.03}}, {"form": "C", "Nb": {"neighbours_A": {"Cu": [2.59, 2.59, 2.6, 2.6, 2.6, 2.6, 2.6, 2.6, 2.6, 2.6, 2.6, 2.61]}, "next_atom_beyond_those_A": 3.56, "Voronoi_volume_A3": 12.4, "from_the_nearest_Cu_site_A": 0.01, "Bader_charge_e": 1.1, "moment_muB": 0.0}, "emptiest_Cu_site_before_it_was_emptied": {"neighbours_A": {"Cu": [2.53, 2.53, 2.53, 2.53, 2.53, 2.53, 2.53, 2.53, 2.53, 2.53, 2.53, 2.53]}, "next_atom_beyond_those_A": 3.58, "Voronoi_volume_A3": 11.4}, "nearest_atom_to_that_site_now_A": 2.48, "Nb_to_that_A": 6.68, "over_the_lowest_form_eV": {"r²SCAN": 0.04}}, {"form": "D", "Nb": {"neighbours_A": {"Cu": [2.59, 2.59, 2.59, 2.59, 2.59, 2.59, 2.59, 2.59, 2.59, 2.59, 2.59, 2.6]}, "next_atom_beyond_those_A": 3.56, "Voronoi_volume_A3": 12.3, "from_the_nearest_Cu_site_A": 0.0, "Bader_charge_e": 1.09, "moment_muB": 0.0}, "emptiest_Cu_site_before_it_was_emptied": {"neighbours_A": {"Cu": [2.53, 2.53, 2.53, 2.53, 2.53, 2.53, 2.53, 2.53, 2.53, 2.53, 2.53, 2.53]}, "next_atom_beyond_those_A": 3.58, "Voronoi_volume_A3": 11.4}, "nearest_atom_to_that_site_now_A": 2.48, "Nb_to_that_A": 3.58, "over_the_lowest_form_eV": {"r²SCAN": 0.12}}], "lowest_form_over_the_lowest_state_of_Nb_here_eV": {"r²SCAN": 1.08, "PBEsol": 1.19, "RPBE": 0.96}, "main_hops": [{"hop": 1, "between_forms": ["A", "A"], "atoms_that_move_A": [["Nb", 2.15]], "Nb_at_the_top": {"neighbours_A": {"Cu": [2.45, 2.45, 2.45, 2.45, 2.76, 2.77, 2.77, 2.77]}, "next_atom_beyond_those_A": 3.27, "Voronoi_volume_A3": 15.2, "Bader_charge_e": 1.15, "moment_muB": 0.0}, "top_over_its_two_ends_eV": {"r²SCAN": [0.59, 0.59]}, "top_over_the_lowest_form_eV": {"r²SCAN": 0.59}}, {"hop": 2, "between_forms": ["A", "B"], "atoms_that_move_A": [["Cu", 2.43]], "Cu_at_the_top": {"neighbours_A": {"Cu": [2.34, 2.34, 2.34, 2.34]}, "next_atom_beyond_those_A": 2.68, "Voronoi_volume_A3": 14.4, "Bader_charge_e": 0.05, "moment_muB": 0.0}, "top_over_its_two_ends_eV": {"r²SCAN": [0.7, 0.67]}, "top_over_the_lowest_form_eV": {"r²SCAN": 0.7}}], "lowest_route_in_any_direction": {"hops_in_a_repeat": 7, "repeat_A": 2.53, "highest_hop": 2, "migration_barrier_eV": {"r²SCAN": 0.7, "PBEsol": 0.71, "RPBE": 0.63}}}, {"defect": "Nb as an interstitial, or on a site beside an interstitial Cu atom", "not_calculated": "The learned potential put this defect's forms, and any routes that it found, over 1 eV above another's."}], "at_the_interface": [{"defect": "Nb on a site", "searched": {"PET-MAD": {"starts": 20, "forms": 5}, "r²SCAN": {"forms": 2}}, "forms": [{"form": "A", "Nb": {"height_A": -1.17, "neighbours_A": {"Cu": [2.49, 2.56, 2.62, 2.63, 2.64, 2.64, 2.65, 2.67, 2.68], "Ta": [2.59]}, "next_atom_beyond_those_A": 3.15, "Voronoi_volume_A3": 13.7, "from_the_nearest_Cu_site_A": 0.13, "Bader_charge_e": 0.85, "moment_muB": -0.0}, "over_the_lowest_form_eV": {"r²SCAN": 0.0}}], "lowest_form_over_the_lowest_state_of_Nb_here_eV": {"r²SCAN": 0.0, "PBEsol": 0.0, "RPBE": 0.0}}, {"defect": "Nb in place of Cu, with one Cu vacancy", "searched": {"PET-MAD": {"starts": 96, "forms": 61, "paths": 126}, "r²SCAN": {"forms": 14, "paths": 13, "further_tops_looked_at": 10}}, "forms": [{"form": "A", "Nb": {"height_A": -1.14, "neighbours_A": {"Cu": [2.51, 2.61, 2.61, 2.68, 2.82, 2.83, 2.89, 2.91, 3.18, 3.18], "Ta": [2.7, 2.94, 2.97]}, "next_atom_beyond_those_A": 3.32, "Voronoi_volume_A3": 15.4, "from_the_nearest_Cu_site_A": 0.38, "Bader_charge_e": 0.8, "moment_muB": -0.0}, "emptiest_Cu_site_before_it_was_emptied": {"height_A": -1.12, "neighbours_A": {"Cu": [2.36, 2.36, 2.36, 2.57, 2.57, 2.57, 2.7, 2.7, 2.7], "Ta": [2.82, 2.82, 2.82]}, "next_atom_beyond_those_A": 3.6, "Voronoi_volume_A3": 12.3}, "nearest_atom_to_that_site_now_A": 1.76, "Nb_to_that_A": 1.98, "over_the_lowest_form_eV": {"r²SCAN": 0.0}}, {"form": "B", "Nb": {"height_A": -1.16, "neighbours_A": {"Cu": [2.48, 2.56, 2.65, 2.67, 2.72, 2.76, 2.76, 2.77], "Ta": [2.62, 2.93]}, "next_atom_beyond_those_A": 3.22, "Voronoi_volume_A3": 15.0, "from_the_nearest_Cu_site_A": 0.56, "Bader_charge_e": 0.8, "moment_muB": -0.0}, "emptiest_Cu_site_before_it_was_emptied": {"height_A": -1.12, "neighbours_A": {"Cu": [2.36, 2.36, 2.36, 2.57, 2.57, 2.57, 2.7, 2.7, 2.7], "Ta": [2.82, 2.82, 2.82]}, "next_atom_beyond_those_A": 3.6, "Voronoi_volume_A3": 12.3}, "nearest_atom_to_that_site_now_A": 1.24, "Nb_to_that_A": 3.83, "host_atoms_well_off_their_sites": 3, "over_the_lowest_form_eV": {"r²SCAN": 0.19}}, {"form": "C", "Nb": {"height_A": -1.16, "neighbours_A": {"Cu": [2.5, 2.53, 2.63, 2.67, 2.7, 2.71, 2.71, 2.72, 2.77], "Ta": [2.56]}, "next_atom_beyond_those_A": 3.2, "Voronoi_volume_A3": 14.1, "from_the_nearest_Cu_site_A": 0.21, "Bader_charge_e": 0.86, "moment_muB": -0.0}, "emptiest_Cu_site_before_it_was_emptied": {"height_A": -1.16, "neighbours_A": {"Cu": [2.36, 2.48, 2.54, 2.54, 2.54, 2.55, 2.55, 2.61, 2.7], "Ta": [2.54]}, "next_atom_beyond_those_A": 3.12, "Voronoi_volume_A3": 12.6}, "nearest_atom_to_that_site_now_A": 1.58, "Nb_to_that_A": 4.91, "host_atoms_well_off_their_sites": 1, "over_the_lowest_form_eV": {"r²SCAN": 0.23}}], "lowest_form_over_the_lowest_state_of_Nb_here_eV": {"r²SCAN": 0.52, "PBEsol": 0.58, "RPBE": 0.51}, "main_hops": [{"hop": 1, "between_forms": ["one that isn't listed", "B"], "atoms_that_move_A": [["Nb", 1.8], ["Cu", 1.36], ["Cu", 0.9], ["Cu", 0.86]], "Nb_at_the_top": {"height_A": -1.14, "neighbours_A": {"Cu": [2.47, 2.56, 2.63, 2.69, 2.79, 2.94, 3.07], "Ta": [2.64, 2.9, 3.14]}, "next_atom_beyond_those_A": 3.16, "Voronoi_volume_A3": 16.3, "Bader_charge_e": 0.78, "moment_muB": -0.0}, "top_over_the_lowest_form_eV": {"r²SCAN": 0.63}}, {"hop": 2, "between_forms": ["B", "C"], "atoms_that_move_A": [["Nb", 2.08], ["Cu", 2.07], ["Cu", 1.19], ["Cu", 0.99], ["Cu", 0.94], ["Cu", 0.82]], "Nb_at_the_top": {"height_A": -1.16, "neighbours_A": {"Cu": [2.46, 2.61, 2.65, 2.65, 2.7, 2.82, 2.9, 3.02, 3.04], "Ta": [2.6, 2.96]}, "next_atom_beyond_those_A": 3.21, "Voronoi_volume_A3": 15.1, "Bader_charge_e": 0.84, "moment_muB": -0.0}, "top_over_its_two_ends_eV": {"r²SCAN": [0.5, 0.46]}, "top_over_the_lowest_form_eV": {"r²SCAN": 0.69}}, {"hop": 3, "between_forms": ["A", "C"], "atoms_that_move_A": [["Cu", 2.77]], "Cu_at_the_top": {"height_A": -1.26, "neighbours_A": {"Cu": [2.2, 2.25, 2.35, 2.56, 2.57, 2.72], "Ta": [2.52]}, "next_atom_beyond_those_A": 2.9, "Voronoi_volume_A3": 13.2, "Bader_charge_e": -0.25, "moment_muB": -0.0}, "top": "A saddle that converged only to 0.15 eV/Å.", "top_over_its_two_ends_eV": {"r²SCAN": [0.69, 0.46]}, "top_over_the_lowest_form_eV": {"r²SCAN": 0.69}}, {"hop": 4, "between_forms": ["one that isn't listed", "one that isn't listed"], "atoms_that_move_A": [["Nb", 1.98], ["Cu", 1.43], ["Cu", 0.82]], "Nb_at_the_top": {"height_A": -1.12, "neighbours_A": {"Cu": [2.53, 2.54, 2.57, 2.69, 2.69, 2.81, 3.07, 3.15], "Ta": [2.64, 2.93, 3.05]}, "next_atom_beyond_those_A": 3.33, "Voronoi_volume_A3": 16.1, "Bader_charge_e": 0.75, "moment_muB": 0.0}, "top_over_the_lowest_form_eV": {"r²SCAN": 0.7}}], "lowest_route_along_[-101]": {"hops_in_a_repeat": 11, "repeat_A": {"[-101]": 5.06, "[1-21]": 0.0}, "highest_hop": 4, "migration_barrier_eV": {"r²SCAN": 0.7, "PBEsol": 0.73, "RPBE": 0.63}}, "lowest_route_along_[1-21]": {"hops_in_a_repeat": 11, "repeat_A": {"[-101]": 2.53, "[1-21]": 4.38}, "highest_hop": 4, "migration_barrier_eV": {"r²SCAN": 0.7, "PBEsol": 0.73, "RPBE": 0.63}}}, {"defect": "Nb as an interstitial, or on a site beside an interstitial Cu atom", "no_result": "No form of it was relaxed at the interface in an otherwise unchanged host."}], "result": {"in the perfect crystal": {"carried_in_r²SCAN_by": "Nb in place of Cu, with one Cu vacancy", "activation_energy_eV": {"r²SCAN": 1.78, "PBEsol": 1.9, "RPBE": 1.59}}, "along [-101]": {"carried_in_r²SCAN_by": "Nb in place of Cu, with one Cu vacancy", "activation_energy_eV": {"r²SCAN": 1.21, "PBEsol": 1.31, "RPBE": 1.14}}, "along [1-21]": {"carried_in_r²SCAN_by": "Nb in place of Cu, with one Cu vacancy", "activation_energy_eV": {"r²SCAN": 1.21, "PBEsol": 1.31, "RPBE": 1.14}}, "segregation_energy_eV_negative_if_bound": {"r²SCAN": -0.77, "PBEsol": -0.66, "RPBE": -0.8}, "easiest_top_over_the_lowest_state_in_the_perfect_crystal_eV": {"r²SCAN": 0.45, "PBEsol": 0.65, "RPBE": 0.35}, "easiest_direction_less_the_perfect_crystal_eV": {"r²SCAN": -0.57, "PBEsol": -0.58, "RPBE": -0.45}, "agreement": "The methods agree on the sign. In r²SCAN, PBEsol and RPBE the activation energy is lower along the interface. They span 0.13 eV, or 22% of the largest.", "with_the_segregation_energy_counted": {"about": "That difference plus the segregation energy is the change in the activation energy of the flux of Nb, while it's dilute and in equilibrium with the perfect crystal. A strongly bound one soon fills its sites, and then gains less.", "easiest_direction_less_the_perfect_crystal_eV": {"r²SCAN": -1.33, "PBEsol": -1.24, "RPBE": -1.24}, "agreement": "The methods agree on the sign. In r²SCAN, PBEsol and RPBE that flux has a lower activation energy along the interface. They span 0.09 eV, or 7% of the largest."}, "log10_rates": {"about": "The common logarithm of (kT/h) exp(−E/kT), per second, with that activation energy as E. The prefactor is assumed, and entropies and correlation are left out, so it may be off by a few powers of ten.", "at_100_C": {"easiest direction": {"r²SCAN": -3.5, "PBEsol": -4.8, "RPBE": -2.5, "spread": 2.3}, "perfect crystal": {"r²SCAN": -11.2, "PBEsol": -12.8, "RPBE": -8.6, "spread": 4.2}}, "at_400_C": {"easiest direction": {"r²SCAN": 4.1, "PBEsol": 3.3, "RPBE": 4.6, "spread": 1.3}, "perfect crystal": {"r²SCAN": -0.2, "PBEsol": -1.1, "RPBE": 1.2, "spread": 2.3}}}}, "structures": {"of": "Nb in place of Cu, with one Cu vacancy, at the interface, relaxed in r²SCAN", "cell_A": [[7.5849, 4.3791, 0.0], [-7.5849, 4.3791, 0.0], [0.0, 0.0, 25.7241]], "interface_at_z_A": 12.86, "symbols": "N N N Ta Ta Ta N N N Ta Ta Ta N N N Ta Ta Ta Cu Cu Cu Cu Cu Cu Cu Cu Cu Cu Cu Cu Ta Ta Ta N N N Ta Ta Ta N N N Ta Ta Ta Ta Ta Ta N N N Ta Ta Ta N N N Ta Ta Ta Ta Ta Ta N N N Ta Ta Ta N N N Ta Ta Ta Cu Cu Cu Cu Cu Cu Cu Cu Cu Cu Cu Cu Cu Cu Cu Cu Cu Cu Cu Cu Cu Cu Cu Cu Cu Cu Cu Cu Cu Cu Cu Cu Cu Cu Cu Cu Cu Cu Cu Cu Cu Cu Cu Cu Cu Cu Cu Cu Cu Cu Cu Cu Cu Cu Cu Cu Cu Cu Cu Cu Cu Cu Cu Cu Cu Cu Cu Cu Cu Cu Nb", "lowest_form_A": [[2.48, 4.38, 21.23], [2.49, 1.46, 21.23], [-0.05, 2.93, 21.23], [1.62, 0.02, 22.7], [4.19, 1.46, 22.7], [1.63, 2.9, 22.7], [-0.05, 8.76, 21.23], [-0.04, 5.84, 21.23], [-2.58, 7.31, 21.23], [-0.9, 4.4, 22.7], [1.66, 5.84, 22.7], [-0.9, 7.28, 22.7], [5.01, 8.76, 21.23], [5.01, 5.84, 21.23], [2.48, 7.31, 21.23], [4.15, 4.4, 22.7], [6.72, 5.84, 22.7], [4.15, 7.28, 22.7], [0.8, 1.46, 24.98], [-0.38, 3.5, 25.01], [2.15, 3.8, 25.01], [3.15, 1.46, 25.01], [-1.73, 5.84, 24.98], [-2.91, 7.88, 25.01], [-0.38, 8.18, 25.01], [0.62, 5.84, 25.01], [3.32, 5.84, 24.98], [2.14, 7.88, 25.01], [4.68, 8.18, 25.01], [5.68, 5.84, 25.01], [1.63, 0.0, 13.98], [4.19, 1.47, 14.01], [1.62, 2.9, 14.02], [2.48, 4.37, 15.5], [2.49, 1.45, 15.48], [-0.06, 2.92, 15.48], [1.64, 0.0, 16.9], [4.16, 1.46, 16.91], [1.64, 2.92, 16.91], [5.01, 0.0, 18.36], [2.48, 1.46, 18.36], [-0.05, 2.92, 18.36], [1.64, 0.0, 19.8], [4.17, 1.46, 19.8], [1.64, 2.92, 19.8], [-0.89, 4.4, 14.02], [1.66, 5.84, 14.04], [-0.9, 7.28, 14.02], [-0.05, 8.76, 15.46], [-0.04, 5.84, 15.5], [-2.58, 7.3, 15.5], [-0.89, 4.38, 16.91], [1.64, 5.84, 16.92], [-0.89, 7.3, 16.91], [2.48, 4.38, 18.36], [-0.05, 5.84, 18.36], [-2.58, 7.3, 18.36], [-0.89, 4.38, 19.8], [1.64, 5.84, 19.81], [-0.89, 7.3, 19.8], [4.15, 4.39, 14.05], [6.7, 5.83, 13.96], [4.16, 7.28, 14.02], [5.01, 8.76, 15.48], [5.02, 5.84, 15.49], [2.48, 7.31, 15.49], [4.16, 4.38, 16.92], [6.69, 5.84, 16.9], [4.17, 7.3, 16.91], [7.54, 4.38, 18.35], [5.01, 5.84, 18.36], [2.48, 7.3, 18.36], [4.17, 4.38, 19.81], [6.69, 5.84, 19.8], [4.17, 7.3, 19.8], [2.04, 0.7, 1.37], [0.84, 2.92, 1.37], [3.33, 2.93, 1.36], [4.58, 0.77, 1.37], [3.33, 0.01, 3.43], [2.07, 2.19, 3.43], [-0.45, 2.21, 3.43], [0.79, 0.01, 3.44], [0.81, 1.47, 5.51], [-0.46, 3.67, 5.5], [2.06, 3.66, 5.49], [3.33, 1.47, 5.5], [2.08, 0.74, 7.57], [0.8, 2.94, 7.56], [3.33, 2.93, 7.53], [4.59, 0.74, 7.57], [3.32, -0.03, 9.66], [2.06, 2.26, 9.61], [-0.46, 2.17, 9.65], [0.88, 0.02, 9.68], [3.18, 1.34, 11.69], [0.89, 1.61, 11.74], [-0.38, 3.54, 11.68], [-0.49, 5.08, 1.37], [-1.69, 7.3, 1.37], [0.8, 7.31, 1.36], [2.05, 5.15, 1.36], [0.8, 4.39, 3.43], [-0.46, 6.57, 3.44], [-2.99, 6.59, 3.43], [-1.74, 4.39, 3.44], [-1.74, 5.86, 5.49], [-2.99, 8.04, 5.49], [-0.46, 8.04, 5.51], [0.81, 5.86, 5.5], [-0.47, 5.15, 7.54], [-1.74, 7.33, 7.59], [0.81, 7.32, 7.59], [2.07, 5.12, 7.55], [0.77, 4.42, 9.6], [-0.5, 6.65, 9.65], [-3.03, 6.56, 9.66], [-1.7, 4.41, 9.6], [-0.28, 8.34, 11.78], [0.55, 5.97, 11.74], [-1.72, 5.76, 11.73], [-2.69, 7.79, 11.78], [4.57, 5.08, 1.37], [3.37, 7.3, 1.37], [5.86, 7.3, 1.36], [7.1, 5.15, 1.37], [5.86, 4.39, 3.43], [4.6, 6.57, 3.43], [2.07, 6.59, 3.43], [3.32, 4.39, 3.43], [3.34, 5.85, 5.49], [2.07, 8.04, 5.51], [4.6, 8.04, 5.5], [5.88, 5.86, 5.48], [4.65, 5.15, 7.51], [3.33, 7.3, 7.57], [5.88, 7.32, 7.56], [7.14, 5.11, 7.59], [5.89, 4.43, 9.71], [4.59, 6.62, 9.63], [2.06, 6.51, 9.66], [3.46, 4.43, 9.49], [4.75, 8.15, 11.7], [5.08, 5.78, 11.85], [2.47, 7.43, 11.86], [2.38, 4.11, 11.73]], "top_of_the_easiest_route_A": [[2.48, 4.38, 21.23], [2.49, 1.46, 21.23], [-0.05, 2.93, 21.23], [1.62, 0.02, 22.7], [4.19, 1.46, 22.7], [1.63, 2.9, 22.7], [-0.05, 8.76, 21.23], [-0.04, 5.84, 21.23], [-2.58, 7.31, 21.23], [-0.9, 4.4, 22.7], [1.66, 5.84, 22.7], [-0.9, 7.28, 22.7], [5.01, 8.76, 21.23], [5.01, 5.84, 21.23], [2.48, 7.31, 21.23], [4.15, 4.4, 22.7], [6.72, 5.84, 22.7], [4.15, 7.28, 22.7], [0.8, 1.46, 24.98], [-0.38, 3.5, 25.01], [2.15, 3.8, 25.01], [3.15, 1.46, 25.01], [-1.73, 5.84, 24.98], [-2.91, 7.88, 25.01], [-0.38, 8.18, 25.01], [0.62, 5.84, 25.01], [3.32, 5.84, 24.98], [2.14, 7.88, 25.01], [4.68, 8.18, 25.01], [5.68, 5.84, 25.01], [1.63, 0.02, 14.02], [4.16, 1.47, 13.96], [1.58, 2.94, 14.06], [2.47, 4.39, 15.49], [2.48, 1.47, 15.48], [-0.09, 2.93, 15.5], [1.63, 0.01, 16.91], [4.16, 1.46, 16.9], [1.63, 2.93, 16.92], [5.0, 0.01, 18.35], [2.48, 1.46, 18.36], [-0.06, 2.92, 18.36], [1.64, 0.0, 19.81], [4.16, 1.46, 19.8], [1.64, 2.92, 19.81], [-0.92, 4.4, 14.01], [1.66, 5.87, 14.01], [-0.9, 7.3, 14.04], [-0.05, 8.76, 15.49], [-0.06, 5.85, 15.48], [-2.6, 7.3, 15.48], [-0.9, 4.39, 16.91], [1.63, 5.85, 16.91], [-0.9, 7.3, 16.91], [2.47, 4.38, 18.36], [-0.05, 5.84, 18.36], [-2.58, 7.3, 18.36], [-0.89, 4.38, 19.8], [1.63, 5.84, 19.81], [-0.89, 7.3, 19.81], [4.14, 4.41, 14.04], [6.72, 5.84, 14.01], [4.16, 7.28, 14.01], [4.99, 8.76, 15.47], [5.01, 5.84, 15.49], [2.47, 7.31, 15.48], [4.16, 4.38, 16.92], [6.68, 5.84, 16.91], [4.16, 7.3, 16.91], [7.53, 4.38, 18.36], [5.0, 5.84, 18.36], [2.48, 7.3, 18.36], [4.16, 4.38, 19.81], [6.69, 5.84, 19.81], [4.16, 7.3, 19.8], [2.06, 0.68, 1.36], [0.86, 2.9, 1.36], [3.35, 2.91, 1.36], [4.6, 0.76, 1.37], [3.37, -0.02, 3.43], [2.12, 2.16, 3.42], [-0.42, 2.18, 3.42], [0.83, -0.03, 3.42], [0.87, 1.42, 5.47], [-0.41, 3.62, 5.49], [2.13, 3.61, 5.48], [3.41, 1.42, 5.49], [2.16, 0.65, 7.49], [0.87, 2.87, 7.51], [3.43, 2.87, 7.55], [4.69, 0.69, 7.62], [3.44, -0.02, 9.69], [2.1, 2.05, 9.47], [-0.38, 2.12, 9.64], [0.96, -0.09, 9.6], [0.85, 1.26, 11.72], [-0.17, 3.39, 11.77], [-0.47, 5.07, 1.37], [-1.67, 7.28, 1.36], [0.82, 7.28, 1.36], [2.07, 5.13, 1.36], [0.84, 4.36, 3.42], [-0.42, 6.54, 3.44], [-2.94, 6.56, 3.44], [-1.7, 4.36, 3.44], [-1.67, 5.81, 5.52], [-2.92, 8.0, 5.5], [-0.4, 7.99, 5.5], [0.87, 5.8, 5.5], [-0.37, 5.06, 7.58], [-1.64, 7.27, 7.58], [0.88, 7.24, 7.56], [2.16, 5.06, 7.56], [0.98, 4.24, 9.61], [-0.37, 6.52, 9.62], [-2.9, 6.53, 9.73], [-1.56, 4.34, 9.69], [0.06, 7.84, 11.73], [0.85, 5.53, 11.64], [-1.51, 5.9, 11.76], [-2.35, 8.11, 11.82], [4.59, 5.07, 1.37], [3.39, 7.28, 1.36], [5.88, 7.29, 1.36], [7.13, 5.14, 1.37], [5.9, 4.36, 3.43], [4.64, 6.54, 3.44], [2.11, 6.54, 3.42], [3.37, 4.36, 3.43], [3.4, 5.8, 5.5], [2.13, 7.98, 5.47], [4.65, 8.0, 5.52], [5.93, 5.81, 5.49], [4.71, 5.09, 7.56], [3.4, 7.26, 7.57], [5.94, 7.26, 7.58], [7.22, 5.06, 7.55], [6.02, 4.37, 9.65], [4.63, 6.59, 9.62], [2.15, 6.48, 9.65], [3.5, 4.32, 9.58], [4.78, 8.39, 11.78], [5.66, 6.08, 11.72], [3.33, 5.52, 11.73], [2.47, 7.79, 11.78], [2.85, 2.87, 11.74]]}, "run_times": ["search for forms and paths on the learned potential PET-MAD, 22 runs (107 to 148 atoms): 1 to 3,282 s each on 8 vCPUs (AMD EPYC, AMD EPYC 9755, Intel Xeon).", "search for forms and paths on the learned potential PET-MAD, 3 runs (146 to 148 atoms): 1 to 2,511 s each on 16 vCPUs (AMD EPYC 9755).", "force constants on the learned potential PET-MAD, from which DFT's optimiser starts, 26 runs (146 to 148 atoms): 49 to 188 s each on 8 vCPUs (AMD EPYC 9755).", "r²SCAN relaxations of forms, paths and saddles in the DFT code, 31 runs (146 to 148 atoms): 21 to 621 s each on one H100.", "r²SCAN single point, with a search for lower electronic states, in the DFT code, 16 runs (107 to 147 atoms): 30 to 65 s each on one H100.", "PBEsol stresses of the perfect crystal, for its lattice, in the DFT code (1 atoms): 4 s on 16 vCPUs (AMD EPYC).", "PBEsol single point, with a search for lower electronic states, in the DFT code, 9 runs (107 to 147 atoms): 22 to 35 s each on one H100.", "RPBE stresses of the perfect crystal, for its lattice, in the DFT code (1 atoms): 5 s on 16 vCPUs (AMD EPYC).", "RPBE single point, with a search for lower electronic states, in the DFT code, 9 runs (107 to 147 atoms): 26 to 40 s each on one H100.", "r²SCAN single point, with a search for lower electronic states, in the DFT code (147 atoms): 59 s on one H200.", "PBEsol single point, with a search for lower electronic states, in the DFT code (147 atoms): 34 s on one H200.", "RPBE single point, with a search for lower electronic states, in the DFT code (147 atoms): 35 s on one H200.", "r²SCAN relaxations of forms, paths and saddles in the DFT code, 12 runs (107 to 108 atoms): 292 to 774 s each on 16 vCPUs (AMD EPYC 9755, Intel Xeon 6975P-C)."]}